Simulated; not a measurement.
{"formula": "KNpSnBr6", "space_group": "P-31c", "property": "effective masses", "method": {"name": "r²SCAN+rVV10 without spin–orbit coupling or phonons, as the bare bands' conductivity masses, averaged over each edge's carriers at 300 K", "program": "The DFT code and BoltzTraP2 26.3.1"}, "notes": ["A carrier's mass is the harmonic mean over directions.", "The distance to the next band is the least at one k-point, among the states within 0.1 eV of the edge.", "A density-of-states mass is that of one band with both spins which would hold as many carriers.", "The moments are held in their order, which a real crystal may have lost at 300 K. Another order, even of nearly the same energy, can halve or double a heavy mass.", "Values are capped at 50 mₑ. A heavier mass is only rough, and the interpolation's noise can make it far too light.", "In reality an actinide's 5f bands are much changed by spin–orbit coupling and by correlation, which are left out, so the figures for any edge that is made of them are only a rough guide.", "The remaining notes are on the crystal's structure and ground state.", "A partly filled 5f shell has several states in r²SCAN, and a calculation can end in one that is up to 0.1 eV per atom above the lowest, with another gap and another ranking of the magnetic orders.", "The ground state's moments on neptunium are the spins alone, without the orbital moments that spin–orbit coupling brings. The real moments on neptunium, and their order, may be quite different, or they may vanish.", "r²SCAN puts the filled 5f levels of neptunium too high and the empty ones too low, so the real gap may be much wider than r²SCAN's, as it was by 1.5 to 2 eV in our tests of three dioxides.", "r²SCAN+rVV10 can choose the wrong magnetic order, or give one to a crystal that really has none."], "caution": "Some of these results are doubtful; see the notes after them.", "values": {"electron_mass_mₑ": "over 50", "electron_masses_by_direction_mₑ": {"in the ab plane": "over 50", "along c": "over 50"}, "electron_density_of_states_mass_mₑ": 20, "effective_density_of_conduction_states_at_300_K_per_cm3": 2.2e+21, "conduction_bottom_at": "Γ", "distance_to_the_next_conduction_band_of_its_spin_eV": 0.0, "distance_to_the_conduction_bottom_of_the_other_spin_eV": 0.74, "hole_mass_mₑ": "over 50", "hole_masses_by_direction_mₑ": {"in the ab plane": "over 50", "along c": 50}, "hole_density_of_states_mass_mₑ": 13, "effective_density_of_valence_states_at_300_K_per_cm3": 1.2e+21, "valence_top_at": "Γ", "distance_to_the_next_valence_band_of_its_spin_eV": 0.0, "distance_to_the_valence_top_of_the_other_spin_eV": 1.13}, "structure": {"cell": {"a": 7.555, "c": 13.572}, "sites": [["K", "2b", 0, 0, 0], ["Np", "2c", "1/3", "2/3", 0.25], ["Sn", "2d", "2/3", "1/3", 0.25], ["Br", "12i", 0.0076, 0.3685, 0.1266]], "relaxed_in": "r²SCAN+rVV10", "starting_structure": "a calculated one from the Alexandria database"}, "ground_state": {"method": "r²SCAN+rVV10", "program": "dft", "energy_above_hull_meV_per_atom": 62, "magnetic_order": "ferromagnetic", "kind_of_order_is_decided_in_this_method": false}, "notes_on_the_results": {"notes": ["Electrons, whose edge lies at Γ: 520 mₑ in the ab plane and 800 along c, with a harmonic mean of 590. Their density-of-states mass, that of one band with both spins which would hold as many carriers as all their valleys do, is 19.5 mₑ. Two bands of one spin meet at the edge, to within 5 meV. The other spin's edge lies about 0.74 eV higher.", "Holes, whose edge lies at Γ: 200 mₑ in the ab plane and 49.5 along c, with a harmonic mean of 99. Their density-of-states mass, that of one band with both spins which would hold as many carriers as all their valleys do, is 13.2 mₑ. At the edge's own wavevector, the next band of its spin lies 0.06 eV lower. Among the states within 0.1 eV of the edge, that vertical distance falls to zero. The other spin's edge lies about 1.13 eV lower.", "The gap of these bands, 1.90 eV, is well under HSE06's, 3.73, so their edges may be other states than the real ones, or have other shapes.", "The interpolation failed our checks on a uniform k-mesh of 75 points, so these masses are from one of 600, with any finer points near the band edges.", "A check of the slopes at some points suggests that the interpolation makes the holes about 9% too heavy.", "The remaining notes are on the crystal's structure and ground state.", "The magnetic order is undecided, since the lowest states are too close to rank with confidence. The spins lie 7.6 Å or more apart and hardly couple, so they would be paramagnetic at all but the lowest temperatures."], "on_the_method": {"known_error": "We have no test on magnets or on bands as narrow as its electrons' and holes', whose masses depend strongly on the functional, and whose real carriers often hop as small polarons."}}, "run_times": {"this_property": ["r²SCAN+rVV10 single point with band energies, 13 runs (18 atoms, 75 k-points, spin-polarised): from 24 s (bands at 12 k-points) to 17 min (bands at 320 k-points) on 16 vCPUs, summing to 66 min.", "BoltzTraP2, band interpolation and Boltzmann transport, 3 runs (18 atoms, 14 bands): from 3 s (12 irreducible k-points) to 6 s (249 irreducible k-points) on 4 vCPUs, summing to 14 s.", "Together these used 18 vCPU-hours."]}}